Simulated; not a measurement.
{"formula": "Ge3F8", "space_group": "P2_1/c", "property": "point defect", "of": {"defect": "O on F's site", "site": ["F", "4e", 0.0159, 0.5602, 0.3623]}, "method": {"name": "r²SCAN+rVV10 supercell at one k-point, searched from several starting structures in PBEsol, relaxed in VASP, given its energies by single points in our DFT code, corrected for its size, and set against HSE06's band edges", "program": "VASP 6.6.1 for the supercells' structures, with our DFT code for their energies, our DFT code for the band edges and the permittivity, and pydefect 0.10.1 for the correction", "known_error": "Twenty-four acceptors' levels were 0.26 eV from measured ones on average, and mostly too deep, and localised holes were up to 0.8 eV too deep; formation energies were 0.5 eV off for Schottky and Frenkel pairs, nearly all in halides, and a like calculation of neutral oxygen vacancies was 0.8 eV off. All those tests but the oxygen vacancies' had VASP's energies for the supercells, and not our DFT code's. The cells weren't relaxed again in our DFT code, which would usually change the energies only slightly. A capture's relaxation and emission peak are more sensitive to that."}, "notes": ["Charges from +1 to −1 were calculated, in a supercell of 88 atoms whose images lie 10.1 Å apart. There, at one mean-value k-point, away from Γ, VASP relaxed twelve defect structures with PBEsol, and then, with r²SCAN+rVV10, the best at each charge that the defect held. A relaxation stops, often at its first step in the second functional, once it is predicted to gain under 4 meV more in the first or 8 meV in the second, and that gain is counted. One that runs out of steps may have up to 50 meV left. The size correction (after Kumagai and Oba) uses a static permittivity of 6 to 34 by axis. Of three sites it is on the one that is lowest at a charge of −1, by 0.05 and 0.16 eV in PBEsol. Its other charges were started only there, and on another site its levels may differ. Of the four sites that F has, only three were calculated.", "The remaining notes are on the crystal's structure and ground state.", "The gap of a halide in r²SCAN+rVV10 is typically 25 to 35% too narrow, by our tests."], "caution": "Some of these results are doubtful; see the notes after them.", "values": {"host_band_gap_eV": 5.88, "stable_charges": [1, 0, -1], "transition_levels": [{"charges": "+1/0", "above_valence_band_eV": null, "below_conduction_band_eV": null}, {"charges": "0/-1", "above_valence_band_eV": 2.42, "below_conduction_band_eV": 3.46, "kind": "hole localised at the defect"}], "formation_energy_with_fermi_level_at_valence_band_top_eV": {"+1": -0.22, "0": 1.28, "-1": 3.7}, "formation_energy_with_fermi_level_in_mid_gap_eV": 0.76, "growth_for_these_energies": {"favours_the_defect": "most", "chemical_potentials_from_elements_at_0_K_eV": {"O": -2.47, "F": -3.05}, "in_equilibrium_with": ["solid GeO₂ from the Materials Project", "solid Ge₂OF₅ (structure by analogy)"]}, "unpaired_electrons": {"+1": 0, "0": 1, "-1": 0}, "capture_of_a_carrier": {"charge_before": 0, "captures": "electron", "zero_phonon_line_eV": 3.46, "relaxation_energy_eV": 1.7, "mean_phonon_energy_meV": 56, "huang_rhys_factor": null, "classical_barrier_to_nonradiative_capture_eV": 0.46, "emission_peak_if_radiative_eV": 1.76, "emission_width_at_300_K_eV": 0.81}}, "structure": {"cell": {"a": 4.86, "b": 5.038, "c": 12.606, "beta": 111.89}, "sites": [["Ge", "2a", 0, 0, 0], ["Ge", "4e", 0.3748, 0.0926, 0.3317], ["F", "4e", 0.0159, 0.5602, 0.3623], ["F", "4e", 0.219, 0.6952, 0.0584], ["F", "4e", 0.3317, 0.1867, 0.0375], ["F", "4e", 0.4127, 0.0799, 0.752]], "relaxed_in": "r²SCAN+rVV10", "starting_structure": "a calculated one from the Materials Project"}, "ground_state": {"method": "r²SCAN+rVV10", "program": "our DFT code", "energy_above_hull_meV_per_atom": 0, "magnetic_order": "none"}, "notes_on_the_results": {"notes": ["Aligned by the mean electrostatic potential, HSE06's valence-band top lies 0.44 eV below r²SCAN+rVV10's, and its conduction-band bottom 0.47 eV above r²SCAN+rVV10's, whose gap is 4.96 eV with the supercell's settings. Unless it is said below, a deep level stays put while those edges move, so its depth changes by that edge's shift.", "The formation energies and levels are from single points in our DFT code with r²SCAN+rVV10, at the same k-point, on the structures that VASP relaxed: the perfect cell's and the defect's at charges of +1, 0 and −1, and also as the trapped hole distorts it. The elements' energies are our DFT code's too, as the chemical potentials are. The structures, the spins, the orbitals that decide which states count and the relaxation that follows a capture are VASP's. So are r²SCAN's own gap and band edges above, and the energy by which the perfect crystal traps a carrier, which therefore compares only roughly with the energies here.", "The level (+1/0) isn't settled, since if the localised hole comes out too deep, it comes out too near the valence band. The crossing (+1/−1) doesn't depend on that, and lies 1.96 eV above the valence-band top. At the level (0/−1) the hole is localised on a single Ge (one with 2 F and 1 O neighbours). Its energy is taken from the orbital that it empties, in the distorted cell with that orbital filled, since r²SCAN would spread it out, and moves with the valence-band top from r²SCAN to HSE06.", "At a charge of −1, it has 2 Ge at 1.82 to 1.91 Å, where F had 1 Ge at 1.79 Å, and lies 0.4 Å off the site. At a charge of +1, it has 2 Ge at 1.75 to 1.87 Å, where F had 1 Ge at 1.79 Å, and lies 0.4 Å off the site, and one Ge atom has moved 1.3 Å off its site. At a charge of 0 the defect has the localised hole. 54% of its orbital is on one Ge, with 14% on one O and 6% on one F nearby. The Ge's bond to O, of 1.91 Å, shortens by 0.12 Å, and its 2 bonds to F, of 1.98 to 2.02 Å, shorten by 0.16 Å. The Ge moves 0.27 Å relative to those neighbours. Another bond of 2.27 Å, between one F and one Ge, shortens by 0.27 Å.", "At a charge of 0 the defect can capture an electron from the conduction-band bottom, which frees 3.46 eV. The atoms then move, by 6.4 amu^½ Å in mass-weighted distance, and give 1.70 eV to phonons, so the emission peaks at 1.76 eV. Of that relaxation, 0.53 eV is the correction for the cell's size, mostly for the ions' polarisation beyond it. The motion and its forces are only those within the cell. By the forces that set off that motion, the phonons' mean energy is 56 meV, and so the Huang–Rhys factor is 30. That makes the band 0.72 eV wide at half its height in the cold, and 0.81 eV at 300 K. The two states' parabolas cross 0.46 eV up, which is the classical barrier to capture without light. Any error in HSE06's gap passes into these energies. Stiff modes rule the phonons' mean energy, and far softer ones the atoms' motion, so that Huang–Rhys factor can't be trusted. The electron is taken from its band's edge, though by this method it first traps itself in this crystal, by 1.62 eV, which would lower the zero-phonon line by as much. In our tests in GaN, this method's emission peaks were 0.15 to 0.9 eV too low.", "By this method a hole also traps itself in the perfect crystal, by 1.51 eV, so no more than the rest of its depth binds it to the defect.", "These numbers aren't settled, and are only for information. Counted from the valence-band top, the runs put the level (+1/0) at 1.51 eV.", "F₂ and O₂ are taken as no richer than at 1000 K and 1 bar, and all else is at 0 K. With the Fermi level less than 0.22 eV above the valence-band top, or less than 2.17 eV below the conduction-band bottom, its energy is below zero, so it would form until it had pushed the Fermi level back.", "Only the nearest neighbours are listed, so longer bonds may be left out. HSE06 often makes so wide a gap too narrow, by a few tenths of an eV or, in the widest, by over 2 eV, so levels may lie further from one edge or both than is given, and one just inside the true gap may be missed. The edges' error also passes into the formation energies of charged states, and of those with a shallow or localised carrier."]}, "run_times": {"this_property": ["Our DFT code, r²SCAN single point (22 atoms, 32 k-points): 11 s on 4 vCPUs (AMD EPYC).", "Our DFT code, r²SCAN single point (22 atoms, 128 k-points): 10 s on 16 vCPUs (AMD EPYC).", "Our DFT code, r²SCAN single point with band energies, 3 runs (22 atoms, 32 k-points): from 8 s (bands at 27 k-points) to 13 s (bands at 91 k-points) on 16 vCPUs (AMD EPYC), summing to 31 s.", "Our DFT code, HSE06 single point with band energies (22 atoms, 18 k-points, bands at 3 k-points): 80 s on 16 vCPUs (AMD EPYC).", "Our DFT code, r²SCAN single point with band energies (22 atoms, 64 k-points, bands at 4 k-points): 3 s on one H100 GPU.", "Our DFT code, r²SCAN DFPT Γ-point phonons, permittivity and Born charges with their ground state (22 atoms, 32 k-points, further k-points of its own for the field's response): 2.0 min on 16 vCPUs (Intel Xeon).", "pydefect, finite-size charge corrections, 25 runs: 2 to 4 s each on 4 vCPUs, summing to 60 s.", "Our DFT code, r²SCAN+rVV10 single point, 5 runs (88 atoms, 1 k-point): from 28 s to 2.5 min (spin-polarised) on 4 vCPUs (Intel Xeon), summing to 6.2 min.", "Our DFT code, r²SCAN+rVV10 single point with band energies, 2 runs (22 atoms, 64 k-points): 26 s (bands at 4 k-points) and 58 s (bands at 14 k-points) on 4 vCPUs (Intel Xeon).", "Its runs, timed or not, include those on the perfect crystal, and any on an element, but not those behind its hull of competing phases."]}}